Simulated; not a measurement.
{"formula": "Rb3Ho(AsO4)2", "space_group": "P-3m1", "property": "effective masses", "method": {"name": "r²SCAN without spin–orbit coupling or phonons, as the bare bands' conductivity masses, averaged over each edge's carriers at 300 K", "program": "Our DFT code and BoltzTraP2 26.3.1"}, "notes": ["A carrier's mass is the harmonic mean over directions.", "The distance to the next band is the least at one k-point, among the states within 0.1 eV of the edge.", "Real 4f levels, which are left out, can lie within the gap, and then take the place of a band edge.", "The remaining notes are on the crystal's structure and ground state.", "Ho is calculated as trivalent, with its 4f electrons held in the core, so their moment and levels are left out. Its PAW file is pslibrary's, regenerated with an added f projector that was set by agreement with VASP.", "The gap in r²SCAN is usually too narrow, but the 4f levels that are left out, above all Pr's and Tb's, can really lie inside a wide gap, and make the real one narrower still."], "caution": "Some of these results are doubtful; see the notes after them.", "values": {"electron_mass_mₑ": 0.45, "electron_masses_by_direction_mₑ": {"in the ab plane": 0.43, "along c": 0.48}, "electron_density_of_states_mass_mₑ": 0.44, "effective_density_of_conduction_states_at_300_K_per_cm3": 7.3e+18, "conduction_bottom_at": "Γ", "distance_to_the_next_conduction_band_eV": 1.46, "hole_mass_mₑ": 7.2, "hole_masses_by_direction_mₑ": {"in the ab plane": 9.7, "along c": 4.8}, "hole_density_of_states_mass_mₑ": 8.4, "effective_density_of_valence_states_at_300_K_per_cm3": 6.1e+20, "valence_top_at": "K", "distance_to_the_next_valence_band_eV": 0.0}, "structure": {"cell": {"a": 5.904, "c": 7.957}, "sites": [["Rb", "1a", 0, 0, 0], ["Rb", "2d", "1/3", "2/3", 0.2844], ["Ho", "1b", 0, 0, 0.5], ["As", "2d", "1/3", "2/3", 0.7395], ["O", "2d", "1/3", "2/3", 0.9468], ["O", "6i", 0.1779, 0.8221, 0.6619]], "relaxed_in": "r²SCAN", "starting_structure": "a calculated one from the Alexandria database"}, "ground_state": {"method": "r²SCAN", "program": "our DFT code", "energy_above_hull_meV_per_atom": 0, "magnetic_order_without_4f_moments": "none"}, "notes_on_the_results": {"on_the_method": {"known_error": "We have no test on bands as narrow as its holes', whose masses depend strongly on the functional, and whose real carriers often hop as small polarons."}}, "run_times": {"this_property": ["Our DFT code, r²SCAN single point with band energies (14 atoms, 48 k-points, bands at 38 k-points): 13 s on 4 vCPUs (Intel Xeon).", "Our DFT code, r²SCAN single point with band energies, 4 runs (14 atoms, 48 k-points): from 8 s (bands at 71 k-points) to 20 s (bands at 320 k-points) on 16 vCPUs (Intel Xeon), summing to 55 s.", "BoltzTraP2, band interpolation and Boltzmann transport (14 atoms, 6 bands, 302 irreducible k-points): 6 s on 4 vCPUs (AMD EPYC).", "Together these used 16 vCPU-minutes."]}}